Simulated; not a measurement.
{"formula": "MgP4", "space_group": "P2_1/c", "property": "point defect", "of": {"defect": "interstitial H"}, "method": {"name": "HSE06 supercell at one k-point, with the atoms held where r²SCAN left them after a search in PBEsol, and corrected for its size", "program": "VASP 6.6.1, with our DFT code for the band gap and the permittivities, and pydefect 0.10.1 for the correction"}, "notes": ["Charges from +1 to −1 were calculated, in a supercell of 50 atoms whose images lie 9.8 Å apart. There, at one mean-value k-point, away from Γ, VASP relaxed 13 defect structures with PBEsol, and then, with r²SCAN, the best at each charge that the defect held. A relaxation stops, often at its first step in the second functional, once it is predicted to gain under 4 meV more in the first or 8 meV in the second, and that gain is counted. One that runs out of steps may have up to 50 meV left. The size correction (after Kumagai and Oba) uses a static permittivity of 10.6 to 13.1 by axis.", "Only its likeliest places were calculated, so a lower one may have been missed. Only the nearest neighbours are listed, so longer bonds may be left out."], "caution": "Some of these results are doubtful; see the notes after them.", "structure": {"cell": {"a": 5.176, "b": 5.104, "c": 7.56, "beta": 98.76}, "sites": [["Mg", "2a", 0, 0, 0], ["P", "4e", 0.2536, 0.206, 0.7536], ["P", "4e", 0.3975, 0.6086, 0.0994]], "relaxed_in": "r²SCAN", "starting_structure": "a measured one from the Crystallography Open Database"}, "values": {"host_band_gap_eV": 1.2, "stable_charges": [1, -1], "further_charges_may_be_stable": true, "transition_levels": [{"charges": "+1/-1", "above_valence_band_eV": 1.14, "below_conduction_band_eV": 0.07}]}, "ground_state": {"method": "r²SCAN", "program": "our DFT code", "energy_above_hull_meV_per_atom": 0, "magnetic_order": "none"}, "notes_on_the_results": {"notes": ["VASP then ran HSE06 on three of the defect's structures and on the perfect cell, with the atoms held. Those are the states that were stable in r²SCAN or might become so, and the hybrid hasn't tested any other charge. The valence-band top is the perfect cell's highest level, moved by r²SCAN's step from its k-point to the true top, and the gap of 1.2 eV is HSE06's by our DFT code.", "As the Fermi level rises through the gap, the defect's charge goes from +1 to −1. (+1/−1) lies 1.14 eV above the valence-band top and 0.07 eV below the conduction-band bottom. It takes more than one electron at once, but there the charge 0 lies 0.03 eV higher by a hydrogen-like estimate, so near that a negative U isn't shown.", "Counting from the valence-band top, the study from r²SCAN's energies, in the same gap, has (+1/−1) at 1.13 eV.", "At a charge of +1, it has 1 P at 1.42 Å. At a charge of −1, it has 1 P at 1.44 Å.", "The level (+1/−1) lies so near the conduction-band bottom that the charge −1 may not be stable.", "The remaining notes are on the crystal's structure and ground state.", "At its size, the gap in r²SCAN is typically 20 to 40% too narrow, by our tests, and can be under half the real one."], "on_the_method": {"known_error": "This sort of defect wasn't checked systematically, but donors' levels deeper than 0.1 eV were 0.3 eV from measured ones on average, and anion vacancies' 0.5 eV."}}, "run_times": {"this_property": ["Our DFT code, r²SCAN single point (10 atoms, 48 k-points): 5 s on 4 vCPUs (Intel Xeon 6975P-C).", "Our DFT code, HSE06 single point with band energies (10 atoms, 90 k-points, bands at 1 k-point): 37 s on 16 vCPUs (Intel Xeon).", "Our DFT code, r²SCAN single point with band energies (10 atoms, 96 k-points, bands at 4 k-points): 9 s on 4 vCPUs (Intel Xeon).", "Our DFT code, r²SCAN DFPT Γ-point phonons, permittivity and Born charges with their ground state (10 atoms, 120 k-points, further k-points of its own for the field's response): 48 s on 16 vCPUs (AMD EPYC).", "pydefect, finite-size charge corrections, 15 runs: 2 to 3 s each on 4 vCPUs (AMD EPYC), summing to 39 s.", "Its runs, timed or not, include those on the perfect crystal, and the semilocal search for the defect's structures."]}}